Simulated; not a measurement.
{"formula": "Ag2ZnSnTe3S", "space_group": "Cm", "property": "surface energy and work function", "of": {"face": "(0 1 0)", "terminations": ["Ag, with Te at 0.14 Å beneath it as cut", "ZnSnTeS, with Ag at 1.92 Å beneath it as cut"]}, "method": {"name": "r²SCAN+rVV10 on a slab", "program": "dft", "known_error": "In our r²SCAN tests, work functions were 0.2 eV too low on average and up to 0.7 (37 faces of 16 crystals), and five elements' mean surface energies within 21% of measurement; compounds' are untested."}, "notes": ["The surface stress is rough: in our test on one face of a metal, it went from 0.8 to 1.9 N/m with the mesh and the thickness.", "The cut breaks 1.9 Ag–S (2.50 Å), 1.9 Ag–Te (2.77 Å), 1.9 Sn–Te (2.77 Å) and 1.9 Zn–Te (2.65 Å) bonds per nm², for the two new faces together.", "The slab's two sides differ, so its energy and stress are their means, and any pair of numbers is in the order of the terminations.", "The slab is bare and stoichiometric. A learned potential (PET-OMat) chose its cut and starting positions, from which r²SCAN+rVV10 relaxed it, with its middle held. A reconstruction may have been missed, and no other thickness was tried.", "The values leave out spin–orbit coupling.", "The remaining notes are on the crystal's structure and ground state.", "r²SCAN+rVV10 puts Cu's and Ag's filled d levels too high, so such a compound's gap is typically 0.6 to 1.1 eV too narrow, and can close."], "caution": "Some of these results are doubtful; see the notes after them.", "structure": {"cell": {"a": 8.418, "b": 8.656, "c": 7.628, "beta": 123.26}, "sites": [["Ag", "4b", 0, 0.2216, 0], ["Zn", "2a", 0.4659, 0, 0.4602], ["Sn", "2a", 0.9992, 0, 0.4731], ["Te", "2a", 0.6027, 0, 0.2151], ["Te", "4b", 0.1098, 0.262, 0.721], ["S", "2a", 0.1317, 0, 0.2521]], "relaxed_in": "r²SCAN+rVV10", "starting_structure": "a calculated one from the Open Quantum Materials Database", "slab": {"atoms": 24, "thickness_A": 13.0, "surface_cell": {"a": 7.63, "b": 7.66, "gamma": 113.2}}}, "values": {"mean_surface_energy_J_per_m2": 0.45, "work_function_eV": [5.28, 5.43], "mean_tensile_surface_stress_averaged_over_directions_N_per_m": 0.9, "outer_atoms_move_out_from_slab_middle_A": [{"Ag": -0.86}, {"Zn": -0.49, "Sn": 0.26, "Te": 0.19, "S": 0.05}]}, "ground_state": {"method": "r²SCAN+rVV10", "program": "dft", "energy_above_hull_meV_per_atom": 100, "magnetic_order": "none"}, "notes_on_the_results": {"notes": ["Relaxing moves Ag atoms by up to 1.2 Å, so the values are of a face that has rearranged, and may no longer end as it was cut.", "Another cut of this face gives 0.48 J/m², as the mean of its two sides."]}, "run_times": {"this_property": ["The learned potential PET-OMat, first guess at the structure, which DFT may not use (8 atoms): 12 s on 4 vCPUs (Intel Xeon).", "The learned potential PET-OMat, screening and relaxations of candidate slabs, 3 runs (at most 112 atoms): from 49 s (1 face) to 5.3 min (13 faces) on 16 vCPUs (AMD EPYC), summing to 7.3 min.", "r²SCAN+rVV10 relaxation in a fixed cell, 3 runs (cell with vacuum): from 5 s (16 atoms, 36 k-points, 5 steps) to 14 s (48 atoms, 20 k-points, 11 steps) on one H100 GPU, summing to 26 s.", "r²SCAN+rVV10 relaxation in a fixed cell, 2 runs (48 atoms, cell with vacuum): 6.6 min (15 k-points, 9 steps) and 8.6 min (20 k-points, 14 steps) on 16 vCPUs (Intel Xeon).", "r²SCAN+rVV10 single point, 2 runs: 73 s (8 atoms, 891 k-points) and 2.1 min (16 atoms, 81 k-points, cell with vacuum) on 4 vCPUs.", "r²SCAN+rVV10 single point, 5 runs: from 93 s (16 atoms, 480 k-points) to 3.5 min (48 atoms, 32 k-points, cell with vacuum) on 16 vCPUs, summing to 12 min.", "r²SCAN+rVV10 single point, 2 runs: 5 s (8 atoms, 960 k-points) and 8 s (16 atoms, 480 k-points) on one H100 GPU.", "r²SCAN+rVV10 single point with band energies (16 atoms, 81 k-points, bands at 20 k-points, cell with vacuum): 1.9 min on 4 vCPUs (AMD EPYC 9R45).", "r²SCAN+rVV10 single point with band energies (48 atoms, 40 k-points, bands at 17 k-points, cell with vacuum): 5.9 min on 16 vCPUs (Intel Xeon).", "Together these used 11 vCPU-hours and 39 s of an H100.", "These runs were for 5 cuts of its faces together."]}}